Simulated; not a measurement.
{"formula": "GdAlO3", "space_group": "Pnma", "property": "relaxed structure and ground state", "method": {"name": "vdW-DF3-opt2", "program": "VASP 6.6.1", "in_general": "The crystal is relaxed with density functional theory in VASP, a plane-wave PAW code, using vdW-DF3-opt2, a nonlocal van der Waals functional, with spin. DFT starts from a learned potential's guess (PET-MAD or PET-OMat) where that lies near the starting structure, and from the starting structure too where the guess goes far. A few collinear magnetic orders are tried wherever a moment survives, and the relaxation keeps the starting symmetry unless such an order lowers it. All this is at 0 K, for perfectly ordered crystals, without zero-point energy, spin–orbit coupling or a Hubbard U. VASP gives the energies, forces and stresses, and our own optimiser moves the atoms and the cell, with the stress corrected for the finite cutoff."}, "structure": {"cell": {"a": 5.324, "b": 7.458, "c": 5.254}, "sites": [["Gd", "4c", 0.0416, 0.25, 0.4906], ["Al", "4a", 0, 0, 0], ["O", "4c", 0.484, 0.25, 0.5761], ["O", "8d", 0.2131, 0.5404, 0.7133]], "relaxed_in": "vdW-DF3-opt2", "starting_structure": "a measured one from the Crystallography Open Database", "before_relaxation": {"space_group": "Pnma", "cell": {"a": 5.305, "b": 7.449, "c": 5.254}, "sites": [["Gd", "4c", 0.0378, 0.25, 0.4919], ["Al", "4a", 0, 0, 0], ["O", "4c", 0.4861, 0.25, 0.5721], ["O", "8d", 0.215, 0.5382, 0.7153]]}}, "values": {"volume_Å3_per_atom": 10.43, "density_g_per_cm3": 7.39, "formation_energy_eV_per_atom": -3.535, "band_gap_eV": 3.32, "least_direct_gap_eV": 3.33, "magnetic_order": "antiferromagnetic", "net_spin_moment_μB_per_formula_unit": 0.0, "largest_atomic_spin_moment_μB": 6.8}, "measured": ["Measured at 295 K: a = 5.305 Å, b = 7.449 Å and c = 5.254 Å (Acta Crystallographica C, 2004; COD 2014561). The relaxed volume is 0.5% larger. In the measured cell, the relaxed fractional coordinates put every atom within 0.03 Å of its measured place."], "notes_on_the_results": {"notes": ["Relaxed GdAlO₃: space group Pnma, 20 atoms in the primitive cell, 10.43 Å³ per atom, 7.39 g/cm³", "Neighbours: Gd has 10 O (8 at 2.30 to 2.63 and 2 at 2.99 to 3.00 Å) [2 more O at 3.19 Å]. Al has 6 O (4 at 1.91 and 2 at 1.92 Å) [AlO₆ octahedron]. O1 has 2 Al at 1.91 Å (155° apart) and 4 Gd (2 at 2.30 to 2.40 and 2 at 2.99 to 3.00 Å). O2 has 2 Al at 1.91 and 1.92 Å (155° apart) and 3 Gd (1 at 2.33, 1 at 2.50 and 1 at 2.63 Å). The shortest Gd–Al distance is 3.07 Å, Gd–Gd 3.67 Å and Al–Al 3.73 Å.", "Formation energy: −3.535 eV per atom, from hcp Gd (space group P6_3/mmc, antiferromagnetic in vdW-DF3-opt2, unlike the real metal), fcc Al (space group Fm-3m) and O₂ molecules.", "Magnetism: antiferromagnetic, with no net moment. Spins are opposed in all of the Gd–Gd pairs at 3.67 Å and in all at 3.76 Å. The spins form alternating (110) layers, 2.2 Å apart. The pairs that O bridges at over 140° are Gd–O–Gd at 5.07 to 5.32 Å (161 to 166°), all parallel. The moments within atomic spheres, whose radii are about 0.4 of each atom's shortest bond and so grow with it, are Gd ±6.80 μB.", "This is the lowest state found from 13 collinear starts. On the structure relaxed from parallel spins, rougher runs with fewer k-points give the states these energies in meV per Gd, by the share of Gd–Gd pairs that are opposed: this order (all at 3.67 Å, all at 3.76 Å, none at 5.07 Å, none at 5.25 Å and none at 5.32 Å), −3.8; half at 3.67 Å, all at 3.76 Å, half at 5.07 Å, all at 5.25 Å and all at 5.32 Å, −3.2; all at 3.67 Å, half at 3.76 Å, half at 5.07 Å, none at 5.25 Å and none at 5.32 Å, −3.2; all at 3.67 Å, half at 3.76 Å, half at 5.07 Å, all at 5.25 Å and none at 5.32 Å, −3.2; parallel, 0. With the full k-points, and relaxed only where that promised a gain, this state lies 3.8 meV per Gd below parallel spins. This order promised next to none, so its structure is the one to which the parallel start relaxed. The list leaves out further states, from −3.1 up.", "Band gap (vdW-DF3-opt2): 3.32 eV, indirect, from Γ to the zone-boundary point k = (0.5, 0, 0). The least direct gap is 3.33 eV, at Γ. Here k is in the reciprocal axes of the conventional cell."]}, "run_times": {"this_calculation": ["VASP, vdW-DF3-opt2 single point, 19 runs (spin-polarised): from 55 s (20 atoms, 24 k-points, light settings) to 7.3 min (40 atoms, 16 k-points, light settings) on 32 vCPUs, summing to 55 min.", "The learned potential PET-OMat, finite-difference Hessian to precondition DFT's relaxation (20 atoms): 11 s on 4 vCPUs (AMD EPYC).", "VASP, vdW-DF3-opt2 relaxation (20 atoms, 24 k-points, spin-polarised, 3 steps): 4.1 min on 32 vCPUs (AMD EPYC).", "VASP, vdW-DF3-opt2 single point with band energies (20 atoms, 96 k-points, bands at 108 k-points, spin-polarised): 9.1 min on 32 vCPUs (AMD EPYC).", "Together these used 37 vCPU-hours."]}}